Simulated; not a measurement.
{"formula": "Li2In2SiSe6", "space_group": "Cc", "property": "point defect", "of": {"defect": "Li on In's site", "site": ["In", "4a", 0.3441, 0.0674, 0.0095]}, "method": {"name": "DD-RSH-CAM supercell at one k-point, with the atoms held where r²SCAN+rVV10 left them after a search in PBEsol, and corrected for its size", "program": "VASP 6.6.1, with our DFT code for the band gap and the permittivities, and pydefect 0.10.1 for the correction"}, "notes": ["Charges from 0 to −2 were calculated, in a supercell of 66 atoms whose images lie 12.6 Å apart. There, at one mean-value k-point, away from Γ, VASP relaxed 13 defect structures with PBEsol, and then, with r²SCAN+rVV10, the best at each charge that the defect held. A relaxation stops, often at its first step in the second functional, once it is predicted to gain under 4 meV more in the first or 8 meV in the second, and that gain is counted. One that runs out of steps may have up to 50 meV left. The size correction (after Kumagai and Oba) uses a static permittivity of 8.8 to 10.7 by axis. Of two sites it is on the one that is lowest at a charge of −2, by 0.04 eV in PBEsol. Its other charges were started only there, and on another site its levels may differ.", "VASP then ran DD-RSH-CAM on four of the defect's structures and on the perfect cell, with the atoms held. Those are the states that were stable in r²SCAN or might become so, and the hybrid hasn't tested any other charge. The valence-band top is the perfect cell's highest level, moved by r²SCAN's step from its k-point to the true top, and the gap of 3.0 eV is DD-RSH-CAM's by our DFT code. DD-RSH-CAM's share of exact exchange falls from 100% at short range to 18% at long range, which is the inverse of the crystal's electronic permittivity, and is half way between at 0.4 Å.", "This Li has no valence electron left to give once the defect's charge is −2, so at 0 the further holes are on the host's atoms. Only the nearest neighbours are listed, so longer bonds may be left out.", "The remaining notes are on the crystal's structure and ground state.", "The gap in r²SCAN+rVV10 is typically 20 to 30% too narrow, by our tests."], "caution": "Some of these results are doubtful; see the notes after them.", "values": {"host_band_gap_eV": 3.0, "stable_charges": [0, -2], "further_charges_may_be_stable": true, "transition_levels": [{"charges": "0/-2", "above_valence_band_eV": 1.35, "below_conduction_band_eV": 1.65}]}, "structure": {"cell": {"a": 12.67, "b": 7.368, "c": 12.614, "beta": 109.92}, "sites": [["Li", "4a", 0, 0.1016, 0], ["Li", "4a", 0.2102, 0.3007, 0.6654], ["In", "4a", 0.0222, 0.4035, 0.3127], ["In", "4a", 0.3441, 0.0674, 0.0095], ["Si", "4a", 0.2749, 0.2328, 0.2516], ["Se", "4a", 0.0178, 0.2544, 0.4978], ["Se", "4a", 0.1979, 0.2638, 0.0627], ["Se", "4a", 0.2044, 0.0191, 0.8029], ["Se", "4a", 0.2305, 0.4795, 0.335], ["Se", "4a", 0.3959, 0.2364, 0.6222], ["Se", "4a", 0.4635, 0.2485, 0.3021]], "relaxed_in": "r²SCAN+rVV10", "starting_structure": "a measured one from the Crystallography Open Database"}, "ground_state": {"method": "r²SCAN+rVV10", "program": "our DFT code", "energy_above_hull_meV_per_atom": 0, "magnetic_order": "none"}, "notes_on_the_results": {"notes": ["As the Fermi level rises through the gap, the defect's charge goes from 0 to −2. (0/−2) lies 1.35 eV above the valence-band top and 1.65 eV below the conduction-band bottom. It takes more than one electron at once (negative U), and there the charge −1 lies 0.20 eV higher. No positive state was found to be stable in the gap.", "Counting from the valence-band top, the study from r²SCAN+rVV10's energies, in HSE06's gap of 2.5 eV, has (0/−1) unsettled at 0.54 eV; (−1/−2) at 1.14 eV. That puts (−1/−2) 1.32 eV below HSE06's conduction-band bottom. That study's energy at a charge of −1 isn't plain r²SCAN's, whose self-interaction tends to spread a carrier. The trapped hole's energy is taken from its orbital, as calculated in the same structure without that carrier.", "At a charge of −2, it has 4 Se at 2.59 to 2.64 Å, where In had 4 Se at 2.62 Å, and one Li atom has moved 0.7 Å towards the defect's site. At a charge of 0, it has 4 Se at 2.42 to 2.61 Å, where In had 4 Se at 2.62 Å, and lies 0.7 Å off the site, and one Se atom has moved 1.2 Å towards the defect's site, and two Se have formed a bond of 2.43 Å.", "With self-interaction taken out, the study in r²SCAN traps a hole 1.14 eV from the valence-band top, at a charge of −1. Methods can differ by half an eV or more on such a carrier, even on one structure.", "No run was made at a positive charge, since the search stops where PBEsol shows no level of the defect's own for more holes, so such a state isn't ruled out."], "on_the_method": {"known_error": "This sort of defect wasn't checked systematically, but donors' levels deeper than 0.1 eV were 0.4 eV from measured ones on average, and anion vacancies' 0.2 eV."}}, "run_times": {"this_property": ["Our DFT code, r²SCAN DFPT permittivity and Born charges with their ground state (22 atoms, 30 k-points, further k-points of its own for the field's response): 79 s on 16 vCPUs (AMD EPYC).", "Our DFT code, RPA@r²SCAN dielectric matrix at one q-point with its ground state (22 atoms, 3 k-points, 2,309 empty bands, 100 eV screening cutoff): 2.0 min on 16 vCPUs (AMD EPYC).", "Our DFT code, DD-RSH-CAM single point (22 atoms, 24 k-points): 2.0 min on 32 vCPUs (AMD EPYC).", "Our DFT code, r²SCAN single point (22 atoms, 24 k-points): 23 s on 4 vCPUs (AMD EPYC).", "Our DFT code, r²SCAN single point (22 atoms, 75 k-points): 15 s on 16 vCPUs (AMD EPYC).", "Our DFT code, r²SCAN single point with band energies (22 atoms, 24 k-points, bands at 54 k-points): 36 s on 16 vCPUs (Intel Xeon).", "Our DFT code, r²SCAN single point with band energies (22 atoms, 24 k-points, bands at 5 k-points): 22 s on 4 vCPUs (AMD EPYC).", "Our DFT code, HSE06 single point (22 atoms, 24 k-points): 2.8 min on 32 vCPUs (Intel Xeon).", "Our DFT code, r²SCAN single point with band energies (22 atoms, 32 k-points, bands at 4 k-points): 57 s on 4 vCPUs (Intel Xeon).", "Our DFT code, r²SCAN DFPT Γ-point phonons, permittivity and Born charges with their ground state (22 atoms, 30 k-points, further k-points of its own for the field's response): 7.0 min on 16 vCPUs (Intel Xeon).", "pydefect, finite-size charge corrections, 20 runs: 2 to 4 s each on 4 vCPUs, summing to 46 s.", "Its runs, timed or not, include those on the perfect crystal, and the semilocal search for the defect's structures."]}}